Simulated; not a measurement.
{"formula": "NbFeRh6", "space_group": "P4/mmm", "property": "magnetocrystalline anisotropy and orbital moments", "method": {"name": "r²SCAN with spin–orbit coupling, in the projected form, by second variation, summed by tetrahedra", "program": "dft", "known_error": "On 20 ferromagnetic metals in our tests, given their measured structures and orders, it had the measured easy direction for 16 and the anisotropy constant within a factor of two for 10, but another order can reverse its sign. r²SCAN has no unique form for spins that can tilt. On 60 random magnets with small cells, in the DFT code but with smearing, older PAW data and coarser k-meshes, the spin–orbit part in its multicollinear form, which we trust less, differed from the projected form's by a median of 21%, and had the other sign for 6. In the projected form, second variation came within 10% of self-consistent runs for 56 of the 58 of those that had both."}, "notes": ["The anisotropy field is 2K/M, the magnetic hardness is √(K/μ₀M²), and the bound on the energy product is for a coercivity as large as that field.", "The anisotropy is for 0 K, and includes the dipolar energy. We haven't tested the orbital moments against measurements.", "An element's sites are numbered as they come in the structure.", "The remaining notes are on the crystal's structure and ground state.", "r²SCAN puts the magnetic metals Cr, Fe and Co too low in energy beside many of their compounds, so one that has been made can seem unstable, most of all where that element is among its competing phases.", "r²SCAN can give a metal moments that are too large, or that the real one lacks, and can choose the wrong order."], "values": {"anisotropy_constant_MJ_per_m3": 0.26, "anisotropy_energy_meV_per_magnetic_atom": 0.19, "easy_axis": "c", "direction_is_clear_of_the_k_point_error": true, "anisotropy_field_T": 1.6, "magnetic_hardness_parameter": 1.38, "bound_on_the_energy_product_kJ_per_m3": 35, "spin_magnetisation_T": 0.42, "orbital_moments_μB": {"spins along c": {"Nb": -0.005, "Fe": 0.059, "Rh2": 0.007}, "spins along a": {"Nb": 0.001, "Fe": 0.057, "Rh2": 0.008}}}, "structure": {"cell": {"a": 5.416, "c": 3.817}, "sites": [["Nb", "1a", 0, 0, 0], ["Fe", "1c", 0.5, 0.5, 0], ["Rh", "2f", 0, 0.5, 0], ["Rh", "4k", 0.2532, 0.2532, 0.5]], "relaxed_in": "r²SCAN", "starting_structure": "a calculated one from the Alexandria database"}, "ground_state": {"method": "r²SCAN", "program": "dft", "energy_above_hull_meV_per_atom": 14, "magnetic_order": "ferromagnetic"}, "notes_on_the_results": {"notes": ["Spin–orbit coupling is added to the collinear state by second variation. In r²SCAN the spin moments within atomic spheres are Nb −0.05, Fe 3.44, Rh1 0.12, Rh2 0.15 μB.", "The easy axis is c. Spins at right angles to it, along a, cost 0.185 meV per magnetic atom more, so K = 0.265 MJ/m³, to within about 0.057 from the k-points and how they are summed.", "In meV per magnetic atom, the energy along a less that along c is made of +0.176 from spin–orbit coupling in second variation with smearing, −0.013 from removing the smearing and +0.022 from the dipolar fields between the atoms (without a sample's shape). Half the change in each element's spin–orbit energy is Nb +0.009, Fe +0.068, Rh +0.083. That splits what two elements cause together equally between them, and would add up to the first part if second order were exact.", "Orbital moments are means over a site's atoms, projected on orthogonalised (Löwdin) atomic orbitals, in second variation, and positive where parallel to the atom's spin.", "The dipolar part is summed over the spin density of the run without spin–orbit coupling. It leaves out each atom's field on itself, taking an atom to be all the points that lie nearest to it.", "In its projected form, r²SCAN sees the spin density only along the direction that is being tested, so a tilt of the spins away from that direction has no exchange field.", "The finest k-mesh has 3,456 points. The directions' energies are summed on it by tetrahedra, which have no smearing but converge more slowly with the k-mesh. The density, the spin and orbital moments and the elements' shares have a Gaussian smearing of 0.1 eV. The PAW data and the cutoff, of 561 eV, are the defaults of the DFT code."]}, "run_times": {"this_property": ["r²SCAN single point (8 atoms, 432 k-points, spin-polarised): 24 s on 4 vCPUs (Intel Xeon).", "NumPy and SciPy, dipolar sum over the spin density: 4 s on 4 vCPUs (Intel Xeon).", "r²SCAN single point with force-theorem magnetic anisotropy, continued from the converged state (8 atoms, 432 k-points, 3,456-point k-mesh for the non-self-consistent bands, spin-polarised): 3.1 min on 4 vCPUs (Intel Xeon).", "Together these used 14 vCPU-minutes."]}}